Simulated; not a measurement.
{"series": "β-Hydride elimination from X in GeCl3X, in the gas", "what_changes": "the ligand X", "about": "These values are gathered from the members' own records, and the series may have further members that aren't given here. A pair of members is compared in the methods that have both. The methods disagree on it if two put it in opposite orders, each by more than any stated margin, and it's otherwise too close to tell if one is within that margin. Signs are counted likewise. A percentage is null where the mean size is within the margin. Agreement between methods doesn't show that they're right.", "quantities": [{"quantity": "the reaction's enthalpy at 298 K, in kJ/mol", "methods_and_checks": ["Single points, in Gaussian bases, on PBE0-D3(BJ) structures, with shared vibrational and spin–orbit terms. CCSD(T) is in a triple-zeta basis, with MP2's correction to quadruple zeta. A member may never have been made. The check that follows covers only the members that are marked as within it. On 16 measured enthalpies of reductive elimination (of H2, CH4, SiH4 or a halogen, mostly from groups 13 and 14), ωB97M-V is off by a mean of 11 kJ/mol (3.7%), and passes the marks that were set beforehand."], "members": [{"member": "GeEtCl3 (X = Et)", "ωB97M-V": 143.1, "PBE0-D3(BJ)": 156.8, "r²SCAN-D4": 148.9, "ωB97M(2)": 145.6, "CCSD(T)": 141.1}, {"member": "Ge(nPr)Cl3 (X = nPr, propyl)", "ωB97M-V": 131.8, "PBE0-D3(BJ)": 143.0, "r²SCAN-D4": 134.5, "ωB97M(2)": 135.1, "CCSD(T)": 132.0}, {"member": "Ge(iPr)Cl3 (X = iPr, isopropyl)", "ωB97M-V": 134.8, "PBE0-D3(BJ)": 145.6, "r²SCAN-D4": 137.7, "ωB97M(2)": 137.8, "CCSD(T)": 134.9}, {"member": "Ge(nBu)Cl3 (X = nBu, butyl)", "ωB97M-V": 134.3, "PBE0-D3(BJ)": 145.5, "r²SCAN-D4": 137.0, "ωB97M(2)": 137.8, "CCSD(T)": 134.9}, {"member": "Ge(iBu)Cl3 (X = iBu, isobutyl)", "ωB97M-V": 123.4, "PBE0-D3(BJ)": 131.7, "r²SCAN-D4": 122.9, "ωB97M(2)": 126.4, "CCSD(T)": 124.4}, {"member": "Ge(tBu)Cl3 (X = tBu, tert-butyl)", "ωB97M-V": 130.4, "PBE0-D3(BJ)": 138.2, "r²SCAN-D4": 130.6, "ωB97M(2)": 133.8, "CCSD(T)": 132.0}, {"member": "Ge(vinyl)Cl3 (X = vinyl, vinyl)", "ωB97M-V": 180.2, "PBE0-D3(BJ)": 199.8, "r²SCAN-D4": 191.0, "ωB97M(2)": 177.9, "CCSD(T)": 176.5}, {"member": "GeCl3(NHMe) (X = NHMe, methylamido)", "ωB97M-V": 128.8, "PBE0-D3(BJ)": 140.2, "r²SCAN-D4": 135.2, "ωB97M(2)": 131.9, "CCSD(T)": 127.3}, {"member": "GeCl3(NHEt) (X = NHEt, ethylamido)", "ωB97M-V": 110.1, "PBE0-D3(BJ)": 119.1, "r²SCAN-D4": 113.1, "ωB97M(2)": 114.4, "CCSD(T)": 112.0}, {"member": "GeCl3(NHiPr) (X = NHiPr, isopropylamido)", "ωB97M-V": 100.9, "PBE0-D3(BJ)": 107.8, "r²SCAN-D4": 100.7, "ωB97M(2)": 105.5, "CCSD(T)": 104.2}, {"member": "GeCl3(NMe2) (X = NMe2, dimethylamido)", "ωB97M-V": 117.6, "PBE0-D3(BJ)": 126.5, "r²SCAN-D4": 120.2, "ωB97M(2)": 121.6, "CCSD(T)": 118.1}, {"member": "GeCl3(NEtMe) (X = NEtMe, ethylmethylamido)", "ωB97M-V": 98.1, "PBE0-D3(BJ)": 104.5, "r²SCAN-D4": 96.7, "ωB97M(2)": 102.0, "CCSD(T)": 100.6}, {"member": "GeCl3(NEt2) (X = NEt2, diethylamido)", "ωB97M-V": 96.5, "PBE0-D3(BJ)": 103.1, "r²SCAN-D4": 94.8, "ωB97M(2)": 100.2, "CCSD(T)": 99.4}, {"member": "GeCl3(NiPr2) (X = NiPr2, diisopropylamido)", "ωB97M-V": 90.5, "PBE0-D3(BJ)": 94.0, "r²SCAN-D4": 83.8, "ωB97M(2)": 93.1, "CCSD(T)": 92.6}, {"member": "GeCl3(OMe) (X = OMe, methoxo)", "ωB97M-V": 120.8, "PBE0-D3(BJ)": 127.5, "r²SCAN-D4": 129.1, "ωB97M(2)": 123.5, "CCSD(T)": 121.3}, {"member": "GeCl3(OEt) (X = OEt, ethoxo)", "ωB97M-V": 98.3, "PBE0-D3(BJ)": 102.3, "r²SCAN-D4": 102.5, "ωB97M(2)": 102.9, "CCSD(T)": 102.9}, {"member": "GeCl3(OiPr) (X = OiPr, isopropoxo)", "ωB97M-V": 85.2, "PBE0-D3(BJ)": 87.0, "r²SCAN-D4": 86.7, "ωB97M(2)": 90.8, "CCSD(T)": 92.0}, {"member": "GeCl3(O2CH) (X = O2CH, formato)", "ωB97M-V": -0.3, "PBE0-D3(BJ)": -2.9, "r²SCAN-D4": -5.2, "ωB97M(2)": -2.2, "CCSD(T)": -0.6}], "agreement": {"margin": 4.0, "all methods": {"on_each_member's_sign": {"agree": 17, "disagree": 0, "too_close_to_tell": 1}, "on_each_pair's_order": {"agree": 132, "disagree": 2, "too_close_to_tell": 19}}, "PBE0-D3(BJ) against ωB97M-V": {"on_each_member's_sign": {"agree": 17, "disagree": 0, "too_close_to_tell": 1}, "on_each_pair's_order": {"agree": 139, "disagree": 0, "too_close_to_tell": 14}, "mean_difference": 8.07, "mean_absolute_difference_as_percent_of_the_mean_size": 7.4, "mean_absolute_difference_in_changes_between_members_as_percent_of_their_mean_size": 14.7}, "r²SCAN-D4 against ωB97M-V": {"on_each_member's_sign": {"agree": 17, "disagree": 0, "too_close_to_tell": 1}, "on_each_pair's_order": {"agree": 134, "disagree": 0, "too_close_to_tell": 19}, "mean_difference": 1.98, "mean_absolute_difference_as_percent_of_the_mean_size": 3.3, "mean_absolute_difference_in_changes_between_members_as_percent_of_their_mean_size": 13.5}, "ωB97M(2) against ωB97M-V": {"on_each_member's_sign": {"agree": 17, "disagree": 0, "too_close_to_tell": 1}, "on_each_pair's_order": {"agree": 137, "disagree": 0, "too_close_to_tell": 16}, "mean_difference": 2.98, "mean_absolute_difference_as_percent_of_the_mean_size": 3.1, "mean_absolute_difference_in_changes_between_members_as_percent_of_their_mean_size": 5.3}, "CCSD(T) against ωB97M-V": {"on_each_member's_sign": {"agree": 17, "disagree": 0, "too_close_to_tell": 1}, "on_each_pair's_order": {"agree": 136, "disagree": 0, "too_close_to_tell": 17}, "mean_difference": 1.17, "mean_absolute_difference_as_percent_of_the_mean_size": 1.8, "mean_absolute_difference_in_changes_between_members_as_percent_of_their_mean_size": 7.5}}}, {"quantity": "the saddle point's enthalpy over the separate reactants at 298 K, in kJ/mol", "methods_and_checks": ["Single points, in Gaussian bases, on PBE0-D3(BJ) structures, with shared vibrational and spin–orbit terms. CCSD(T) is in a triple-zeta basis, with MP2's correction to quadruple zeta. A member may never have been made. The check that follows covers only the members that are marked as within it. A check on 9 measured activation energies (of β-hydride elimination from alkyls of B, Al and Ga, and of the decay of SiH4, Si2H6 and GeH4) missed its marks, as only 5 gave a saddle in PBE0. With ωB97M-V added for such saddles, 9 of the same cases give one, and ωB97M-V is off by a mean of 10 kJ/mol (6.3%), and most on Si2H6, whose saddle lies under its products. Its changes between like molecules are 83% off, and too few are clear for a verdict."], "members": [{"member": "GeEtCl3 (X = Et)", "ωB97M-V": 360.7, "PBE0-D3(BJ)": 355.0, "r²SCAN-D4": 345.8, "ωB97M(2)": 368.3, "CCSD(T)": 366.9}, {"member": "Ge(nPr)Cl3 (X = nPr, propyl)", "ωB97M-V": 328.0, "PBE0-D3(BJ)": 320.2, "r²SCAN-D4": 309.1, "ωB97M(2)": 336.3, "CCSD(T)": 337.3}, {"member": "Ge(iPr)Cl3 (X = iPr, isopropyl)", "ωB97M-V": 360.5, "PBE0-D3(BJ)": 351.1, "r²SCAN-D4": 342.1, "ωB97M(2)": 367.6, "CCSD(T)": 366.3}, {"member": "Ge(nBu)Cl3 (X = nBu, butyl)", "ωB97M-V": 322.1, "PBE0-D3(BJ)": 314.8, "r²SCAN-D4": 304.2, "ωB97M(2)": 330.4, "CCSD(T)": 331.4}, {"member": "Ge(iBu)Cl3 (X = iBu, isobutyl)", "ωB97M-V": 300.7, "PBE0-D3(BJ)": 290.5, "r²SCAN-D4": 278.1, "ωB97M(2)": 308.2, "CCSD(T)": 311.3}, {"member": "Ge(tBu)Cl3 (X = tBu, tert-butyl)", "ωB97M-V": 361.4, "PBE0-D3(BJ)": 349.7, "r²SCAN-D4": 341.8, "ωB97M(2)": 367.8, "CCSD(T)": 366.3}, {"member": "Ge(vinyl)Cl3 (X = vinyl, vinyl)", "ωB97M-V": 402.3, "PBE0-D3(BJ)": 397.3, "r²SCAN-D4": 388.1, "ωB97M(2)": 408.7, "CCSD(T)": 410.7}, {"member": "GeCl3(NHMe) (X = NHMe, methylamido)", "ωB97M-V": 318.4, "PBE0-D3(BJ)": 309.8, "r²SCAN-D4": 298.5, "ωB97M(2)": 325.0, "CCSD(T)": 324.7}, {"member": "GeCl3(NHEt) (X = NHEt, ethylamido)", "ωB97M-V": 282.8, "PBE0-D3(BJ)": 272.5, "r²SCAN-D4": 260.9, "ωB97M(2)": 290.2, "CCSD(T)": 292.1}, {"member": "GeCl3(NHiPr) (X = NHiPr, isopropylamido)", "ωB97M-V": 262.9, "PBE0-D3(BJ)": 253.6, "r²SCAN-D4": 241.1, "ωB97M(2)": 270.4, "CCSD(T)": 273.5}, {"member": "GeCl3(NMe2) (X = NMe2, dimethylamido)", "ωB97M-V": 308.1, "PBE0-D3(BJ)": 298.0, "r²SCAN-D4": 287.1, "ωB97M(2)": 313.8, "CCSD(T)": 313.3}, {"member": "GeCl3(NEtMe) (X = NEtMe, ethylmethylamido)", "ωB97M-V": 274.2, "PBE0-D3(BJ)": 263.2, "r²SCAN-D4": 250.8, "ωB97M(2)": 280.1, "CCSD(T)": 281.6}, {"member": "GeCl3(NEt2) (X = NEt2, diethylamido)", "ωB97M-V": 273.0, "PBE0-D3(BJ)": 262.0, "r²SCAN-D4": 249.9, "ωB97M(2)": 278.8, "CCSD(T)": 280.4}, {"member": "GeCl3(NiPr2) (X = NiPr2, diisopropylamido)", "ωB97M-V": 262.0, "PBE0-D3(BJ)": 250.2, "r²SCAN-D4": 237.5, "ωB97M(2)": 266.5, "CCSD(T)": 268.9}, {"member": "GeCl3(OMe) (X = OMe, methoxo)", "ωB97M-V": 293.5, "PBE0-D3(BJ)": 282.5, "r²SCAN-D4": 276.7, "ωB97M(2)": 300.1, "CCSD(T)": 301.0}, {"member": "GeCl3(OEt) (X = OEt, ethoxo)", "ωB97M-V": 275.0, "PBE0-D3(BJ)": 265.3, "r²SCAN-D4": 256.0, "ωB97M(2)": 283.2, "CCSD(T)": 286.7}, {"member": "GeCl3(OiPr) (X = OiPr, isopropoxo)", "ωB97M-V": 248.2, "PBE0-D3(BJ)": 236.5, "r²SCAN-D4": 229.3, "ωB97M(2)": 255.5, "CCSD(T)": 258.1}, {"member": "GeCl3(O2CH) (X = O2CH, formato)", "ωB97M-V": 207.1, "PBE0-D3(BJ)": 187.4, "r²SCAN-D4": 176.0, "ωB97M(2)": 208.5, "CCSD(T)": 211.6}], "agreement": {"margin": 4.0, "all methods": {"on_each_member's_sign": {"agree": 18, "disagree": 0}, "on_each_pair's_order": {"agree": 143, "disagree": 0, "too_close_to_tell": 10}}, "PBE0-D3(BJ) against ωB97M-V": {"on_each_member's_sign": {"agree": 18, "disagree": 0}, "on_each_pair's_order": {"agree": 145, "disagree": 0, "too_close_to_tell": 8}, "mean_difference": -10.1, "mean_absolute_difference_as_percent_of_the_mean_size": 3.3, "mean_absolute_difference_in_changes_between_members_as_percent_of_their_mean_size": 5.7}, "r²SCAN-D4 against ωB97M-V": {"on_each_member's_sign": {"agree": 18, "disagree": 0}, "on_each_pair's_order": {"agree": 144, "disagree": 0, "too_close_to_tell": 9}, "mean_difference": -20.4, "mean_absolute_difference_as_percent_of_the_mean_size": 6.8, "mean_absolute_difference_in_changes_between_members_as_percent_of_their_mean_size": 7.7}, "ωB97M(2) against ωB97M-V": {"on_each_member's_sign": {"agree": 18, "disagree": 0}, "on_each_pair's_order": {"agree": 145, "disagree": 0, "too_close_to_tell": 8}, "mean_difference": 6.58, "mean_absolute_difference_as_percent_of_the_mean_size": 2.2, "mean_absolute_difference_in_changes_between_members_as_percent_of_their_mean_size": 3.0}, "CCSD(T) against ωB97M-V": {"on_each_member's_sign": {"agree": 18, "disagree": 0}, "on_each_pair's_order": {"agree": 144, "disagree": 0, "too_close_to_tell": 9}, "mean_difference": 7.84, "mean_absolute_difference_as_percent_of_the_mean_size": 2.6, "mean_absolute_difference_in_changes_between_members_as_percent_of_their_mean_size": 4.6}}}]}